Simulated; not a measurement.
{"formula": "Na6CoSe4", "space_group": "P6_3mc", "property": "electric field gradients and quadrupole couplings", "method": {"name": "r²SCAN", "program": "dft", "known_error": "In our tests on 74 crystals, none a known magnet or with a U, 83 quadrupole couplings lay typically 10% from the measured ones, but small ones can be far off, and in four salts with nearly degenerate d orbitals Fe's Mössbauer splittings were mostly 1.6 to 3 times too large."}, "notes": ["The gradients are for atoms at rest. Vzz is the tensor's principal value of largest size. A coupling is the size of eQVzz/h, for the isotope's tabulated quadrupole moment Q (Stone, IAEA, INDC(NDS)-0833, 2021). A site's number counts its element's sites in the structure's order.", "The gradients are those of the magnetic state, whose order, uneven filling of the orbitals or slight distortion can give a site a gradient or an asymmetry that the structure's symmetry forbids. Where it makes a site's atoms differ, the largest is given. An NQR line leaves out the hyperfine field of that order, which would split it.", "The remaining notes are on the crystal's structure and ground state.", "r²SCAN can choose the wrong magnetic order, or give one to a crystal that really has none."], "caution": "Some of these results are doubtful; see the notes after them.", "structure": {"cell": {"a": 9.256, "c": 7.134}, "sites": [["Na", "6c", 0.1482, 0.8518, 0], ["Na", "6c", 0.471, 0.529, 0.3265], ["Co", "2b", "1/3", "2/3", 0.71], ["Se", "2b", "1/3", "2/3", 0.0527], ["Se", "6c", 0.1884, 0.8116, 0.6021]], "relaxed_in": "r²SCAN", "starting_structure": "a calculated one from the Materials Project"}, "values": {"sites": {"Na1": {"Vzz_1e21_V_per_m2": -0.76, "asymmetry": 0.96, "Vzz_axis": "at right angles to c", "isotope": "23Na", "quadrupole_coupling_size_MHz": 1.9, "highest_NQR_line_MHz": 1.09}, "Na2": {"Vzz_1e21_V_per_m2": -0.3, "asymmetry": 0.26, "Vzz_axis": "at 75° to its shortest bond (to Se)", "isotope": "23Na", "quadrupole_coupling_size_MHz": 0.763, "highest_NQR_line_MHz": 0.386}, "Co": {"Vzz_1e21_V_per_m2": -0.24, "asymmetry": 0.0, "isotope": "59Co", "quadrupole_coupling_size_MHz": 2.41, "highest_NQR_line_MHz": 0.517}, "Se1": {"Vzz_1e21_V_per_m2": 5.73, "asymmetry": 0.0}, "Se2": {"Vzz_1e21_V_per_m2": 7.47, "asymmetry": 0.3}}}, "ground_state": {"method": "r²SCAN", "program": "dft", "energy_above_hull_meV_per_atom": 0, "magnetic_order": "antiferromagnetic"}, "notes_on_the_results": {"notes": ["Where the asymmetry is near 1, Vzz's sign and axis say little.", "The remaining notes are on the crystal's structure and ground state.", "Without a U, the gap in r²SCAN of a compound with moments on an open d shell can be several times too narrow."]}, "run_times": {"this_property": ["r²SCAN single point with electric field gradients (22 atoms, 96 k-points, spin-polarised): 64 s on 16 vCPUs (AMD EPYC)."]}}